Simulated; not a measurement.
{"formula": "LiH2C5O4", "space_group": "P-1", "property": "Bader charges", "method": {"name": "r²SCAN, with Bader's analysis of the density", "program": "our DFT code", "known_error": "In our tests on over 100 crystals, our DFT code's and VASP's mean charges of an element differed by 0.01 e in the median, and by about 0.3 e at most, in perchlorates, where our DFT code's match a calculation with all the electrons."}, "notes": ["Sites are numbered by element in the order of the structure's list, and are given only where an element's atoms differ by 0.05 e or more.", "A Bader charge is not an oxidation state: in a salt it's usually smaller, and in an alloy it also counts how the atoms share the space.", "Our own script averages the atoms' charges, and gives any maximum of the density on a bond between two like atoms of a non-metal or metalloid to those atoms.", "The remaining notes are on the crystal's structure and ground state.", "The gap in r²SCAN is typically 20 to 30% too narrow, by our tests."], "structure": {"cell": {"a": 5.067, "b": 7.146, "c": 7.271, "alpha": 83.01, "beta": 75.9, "gamma": 81.79}, "sites": [["Li", "2i", 0.2494, 0.0308, 0.387], ["H", "2i", 0.1775, 0.1654, 0.0439], ["H", "2i", 0.3523, 0.4382, 0.3339], ["C", "2i", 0.0985, 0.3135, 0.0262], ["C", "2i", 0.1472, 0.6208, 0.8538], ["C", "2i", 0.2501, 0.4278, 0.8815], ["C", "2i", 0.2762, 0.7684, 0.7056], ["C", "2i", 0.4934, 0.6768, 0.2317], ["O", "2i", 0.1217, 0.8976, 0.6405], ["O", "2i", 0.2997, 0.5827, 0.3378], ["O", "2i", 0.4643, 0.2412, 0.3427], ["O", "2i", 0.467, 0.8507, 0.2205]], "relaxed_in": "r²SCAN", "starting_structure": "a measured one from the Crystallography Open Database"}, "values": {"mean_charges_e": {"Li": 0.91, "H": 0.39, "C": 0.69, "O": -1.28}, "charges_of_unlike_sites_e": {"H1": 0.12, "H2": 0.66, "C1": 0.01, "C2": -0.02, "C3": -0.02, "C4": 1.76, "C5": 1.71, "O1": -1.32, "O2": -1.24, "O3": -1.3, "O4": -1.27}, "mean_basin_volumes_Å3": {"Li": 3.1, "H": 3.4, "C": 8.3, "O": 17.4}}, "ground_state": {"method": "r²SCAN", "program": "our DFT code", "energy_above_hull_meV_per_atom": 135, "magnetic_order": "none"}, "notes_on_the_results": {"notes": ["The basins leave out 4% of the cell, where the density is under 0.001 electrons per bohr³."]}, "run_times": {"this_property": ["Our DFT code, r²SCAN single point with Bader charges (24 atoms, 168 k-points): 14 s on 16 vCPUs (AMD EPYC)."]}}